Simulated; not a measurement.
{"formula": "Sc4GaC2Bi", "space_group": "P-6m2", "property": "Bader charges", "method": {"name": "r²SCAN, with Bader's analysis of the density", "program": "our DFT code", "known_error": "In our tests on over 100 crystals, our DFT code's and VASP's mean charges of an element differed by 0.01 e in the median, and by about 0.3 e at most, in perchlorates, where our DFT code's match a calculation with all the electrons."}, "notes": ["A Bader charge is not an oxidation state: in a salt it's usually smaller, and in an alloy it also counts how the atoms share the space.", "Our own script averages the atoms' charges, and gives any maximum of the density on a bond between two like atoms of a non-metal or metalloid to those atoms.", "Electrons between the atoms, as in an electride, count as an atom's unless the density has a maximum there.", "The values leave out spin–orbit coupling."], "structure": {"cell": {"a": 3.388, "c": 14.491}, "sites": [["Sc", "2g", 0, 0, 0.3245], ["Sc", "2h", "1/3", "2/3", 0.1573], ["Ga", "1a", 0, 0, 0], ["C", "2i", "2/3", "1/3", 0.2468], ["Bi", "1d", "1/3", "2/3", 0.5]], "relaxed_in": "r²SCAN", "starting_structure": "a calculated one from the Open Quantum Materials Database"}, "values": {"mean_charges_e": {"Sc": 1.65, "Ga": -1.23, "C": -2.24, "Bi": -0.89}, "mean_basin_volumes_Å3": {"Sc": 10.9, "Ga": 30.2, "C": 18.4, "Bi": 33.4}}, "ground_state": {"method": "r²SCAN", "program": "our DFT code", "energy_above_hull_meV_per_atom": 26, "magnetic_order": "none"}, "run_times": {"this_property": ["Our DFT code, r²SCAN single point with Bader charges (8 atoms, 900 k-points): 26 s on 4 vCPUs (AMD EPYC)."]}}